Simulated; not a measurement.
{"material": "amorphous Ge₃₆Te₃₉S₂₅", "family": "selector and phase-change alloys", "design": {"base": "Te", "second": "Ge", "second_percent": 36, "third": "S", "third_percent": 25, "fourth": null, "fourth_percent": 0}, "nominal_atomic_percent": {"Ge": 36.0, "S": 25.0, "Te": 39.0}, "method": "One cell of this glass, which learned potentials quenched from the melt and DFT then relaxed. One cell's values scatter about the glass's. The melts were cooled under a load, which was chosen to bring six trial glasses near their measured densities. So fast a quench leaves more disorder than a real glass has, and the composition may really crystallise or unmix. VASP then calculated the cells in r²SCAN+rVV10 at one k-point, without spin. A cell counts as relaxed if no force is over 0.15 eV/Å. A learned potential proposes how the ions follow a strain or a field, and directions in which it slides are pinned. That can leave one cell's modulus a fifth too high. The moduli are Voigt's averages, an upper bound. Neighbours are counted within 0.4 Å of the sum of their covalent radii but not across four-membered rings, and their means are over the atoms. The mean bond length averages each kind of bond's median. The formation energy is from the elements' crystals and molecules, whose runs had their own cutoff and k-meshes, with no correction. The electrons' responses are plain r²SCAN's. The spectrum is of independent electrons on a finer mesh, with the empty bands raised by HSE06's shift. Tauc's line is fitted where α is 100,000 to 400,000 per cm. The index is at 1550 nm, from that spectrum alone. The index leaves out the defects' absorption, below the Tauc gap or under 0.25 eV in r²SCAN. A nearly gapless cell's index can be a fifth from the others'.", "check_against_measurements": {"summary": "Against measurements on chalcogenide films and glasses, this method's mean error, and its root-mean-square error in a change, were: density 3% low and 4% (32 cases, and 1 with no value); Young's modulus 14% low and 20% (32 cases); index 7% high and 11% (18 cases); dielectric constant κ 4% high and 24% (8 cases, and 2 with no value); Tauc gap 22% low and 29% (27 cases). Over amorphous materials of all sorts, they were 1% high and 2% for 50 bond lengths, and 1% high and 13% for 53 coordination numbers. Between like materials the Tauc gap did no better than predicting no change. There were too few cases to judge dielectric constant κ. No formation energy or thermal conductivity was compared.", "properties": {"density": {"bar": "met", "least_change_taken_as_resolved": "10%"}, "Young's modulus": {"bar": "missed, with an error in a change of 20%, against a bar of 13% and 44% for predicting no change", "least_change_taken_as_resolved": "22%"}, "refractive index": {"bar": "missed, with an error in a change of 11%, against a bar of 3.5% and 22% for predicting no change", "least_change_taken_as_resolved": "13%"}, "mean bond length": {"bar": "missed, with an error in a change of 2.7% among films, against a bar of 2% and 22% for predicting no change", "least_change_taken_as_resolved": "4%"}, "mean coordination number": {"bar": "missed, with an error in a change of 13% (15% among films), against a bar of 10% and 69% for predicting no change", "least_change_taken_as_resolved": "17%"}}, "failed": {"Tauc gap, between like materials": "an error in a change of 29%, against a bar of 9% and 24% for predicting no change"}}, "atoms_in_the_cell": {"Ge": 36, "S": 25, "Te": 39}, "density_g_per_cm3": 4.547, "youngs_modulus_gpa": 23.195, "mean_coordination": 2.74, "mean_bond_length_angstrom": 2.498, "formation_energy_ev_per_atom": -0.079, "bulk_modulus_gpa": 15.993, "shear_modulus_gpa": 9.217, "failures": [], "structure_from_the_learned_potential": {"cubic_cell_side_angstrom": 14.499, "positions_angstrom": {"Ge": [[3.022, 0.681, 7.394], [2.244, 4.721, 2.596], [10.513, 2.665, 12.817], [12.148, 8.465, 1.663], [9.27, 5.226, 5.466], [8.226, 2.767, 2.385], [3.359, 6.878, 3.464], [6.897, 0.238, 7.982], [5.053, 12.398, 1.687], [0.395, 6.324, 1.955], [12.402, 11.687, 10.594], [14.471, 9.997, 7.825], [10.893, 4.043, 8.988], [1.42, 11.105, 10.868], [5.025, 3.381, 0.361], [9.805, 9.378, 11.101], [7.185, 3.987, 8.691], [6.254, 11.509, 12.965], [3.287, 3.691, 7.745], [0.079, 13.716, 12.385], [6.517, 0.023, 0.114], [12.966, 1.118, 0.034], [7.942, 12.243, 3.643], [0.848, 2.537, 4.938], [11.401, 6.869, 13.075], [8.142, 8.501, 12.716], [4.332, 10.398, 4.588], [4.746, 3.2, 11.376], [2.064, 9.309, 1.261], [3.012, 6.491, 13.718], [11.589, 2.401, 5.347], [5.308, 12.01, 6.219], [13.121, 10.347, 4.533], [2.578, 7.573, 9.657], [9.926, 9.083, 4.848], [7.539, 11.174, 9.066]], "S": [[12.715, 6.409, 2.406], [9.195, 6.975, 13.897], [1.351, 7.976, 3.256], [6.736, 10.494, 7.034], [13.154, 13.776, 10.63], [1.576, 11.32, 8.65], [9.01, 9.507, 9.018], [0.197, 1.323, 13.055], [13.388, 2.685, 3.909], [7.197, 13.496, 12.642], [11.334, 7.808, 10.926], [12.277, 8.823, 14.017], [0.835, 7.142, 14.41], [4.365, 11.543, 14.164], [2.853, 4.354, 0.432], [0.539, 10.418, 5.657], [12.031, 8.629, 5.468], [2.085, 13.126, 11.57], [13.929, 10.432, 11.635], [13.625, 10.001, 2.373], [8.41, 13.203, 8.923], [10.498, 11.429, 11.749], [4.361, 2.203, 6.415], [7.698, 10.214, 14.103], [2.252, 2.576, 3.171]], "Te": [[6.498, 4.871, 13.102], [5.662, 2.908, 2.92], [0.067, 7.611, 8.725], [11.841, 12.604, 4.261], [12.604, 0.983, 7.374], [4.459, 13.234, 8.422], [9.677, 8.899, 2.299], [10.297, 1.514, 8.797], [1.096, 0.059, 5.763], [9.617, 11.655, 5.677], [9.79, 0.835, 3.336], [8.073, 2.3, 14.321], [4.081, 8.067, 5.711], [4.987, 5.457, 8.664], [9.476, 4.994, 2.877], [10.926, 0.02, 13.42], [4.237, 1.36, 13.406], [14.055, 14.055, 1.852], [6.349, 13.941, 4.842], [2.056, 5.283, 11.061], [5.522, 10.562, 10.624], [8.269, 7.541, 6.079], [5.973, 7.354, 11.787], [12.075, 10.88, 8.187], [13.976, 12.104, 14.359], [7.659, 3.328, 6.183], [4.497, 7.908, 1.324], [2.674, 11.602, 2.995], [11.698, 4.92, 6.579], [2.366, 2.025, 9.539], [9.12, 13.278, 1.501], [12.83, 3.344, 10.63], [13.952, 5.315, 12.189], [12.067, 3.459, 0.435], [8.954, 5.586, 9.747], [1.224, 4.665, 6.433], [6.438, 10.17, 2.966], [6.946, 1.906, 10.287], [2.728, 9.175, 11.914]]}}, "structure_relaxed_by_dft": {"cubic_cell_side_angstrom": 14.526, "positions_angstrom": {"Ge": [[3.021, 0.643, 7.393], [2.172, 4.829, 2.409], [10.61, 2.739, 12.862], [12.048, 8.484, 1.716], [9.223, 5.157, 5.492], [8.289, 2.605, 2.417], [3.298, 6.997, 3.225], [6.871, 0.202, 8.004], [5.015, 12.582, 1.751], [0.3, 6.45, 1.856], [12.466, 11.741, 10.716], [14.438, 10.098, 7.924], [10.913, 3.977, 8.973], [1.474, 11.134, 10.973], [5.148, 3.271, 0.45], [9.875, 9.413, 11.159], [7.198, 3.983, 8.805], [6.327, 11.646, 12.986], [3.288, 3.674, 7.8], [0.162, 13.773, 12.545], [6.655, 0.068, 0.027], [13.062, 1.174, 0.176], [8.051, 12.346, 3.547], [0.898, 2.654, 4.941], [11.385, 6.878, 13.17], [8.164, 8.547, 12.698], [4.224, 10.434, 4.577], [4.715, 3.108, 11.449], [1.901, 9.168, 0.769], [3.51, 6.259, 13.559], [11.711, 2.333, 5.382], [5.276, 11.919, 6.304], [13.045, 10.206, 4.676], [2.524, 7.771, 9.654], [9.849, 8.938, 4.934], [7.579, 11.151, 9.082]], "S": [[12.656, 6.42, 2.402], [9.116, 6.939, 13.865], [1.311, 8.104, 3.079], [6.64, 10.341, 7.158], [13.194, 13.861, 10.851], [1.659, 11.274, 8.732], [9.107, 9.524, 9.058], [0.226, 1.374, 13.175], [13.462, 2.776, 3.916], [7.392, 13.548, 12.574], [11.39, 7.818, 11.01], [12.094, 8.919, 14.103], [0.774, 7.208, 14.357], [4.441, 11.785, 14.16], [2.873, 4.306, 0.33], [0.474, 10.367, 5.733], [11.949, 8.475, 5.572], [2.132, 13.18, 11.661], [13.994, 10.451, 11.72], [13.496, 10.021, 2.481], [8.428, 13.18, 8.849], [10.548, 11.46, 11.841], [4.345, 2.191, 6.441], [7.634, 10.218, 14.13], [2.302, 2.736, 3.174]], "Te": [[6.058, 5.142, 13.086], [5.746, 2.396, 2.958], [14.494, 7.712, 8.853], [11.711, 12.437, 4.597], [12.768, 0.946, 7.402], [4.466, 13.244, 8.482], [9.564, 8.791, 2.381], [10.345, 1.434, 8.717], [1.118, 0.134, 5.68], [9.408, 11.441, 5.787], [10.063, 0.785, 3.221], [8.136, 2.446, 14.331], [4.011, 8.004, 5.55], [4.964, 5.45, 8.771], [9.245, 5.003, 2.888], [11.06, 14.515, 13.431], [4.315, 1.218, 13.445], [14.133, 14.096, 1.953], [6.389, 13.867, 4.993], [2.086, 5.355, 10.84], [5.552, 10.699, 10.656], [8.179, 7.417, 6.179], [6.185, 7.447, 11.34], [12.214, 11.387, 8.2], [13.962, 12.175, 14.482], [7.536, 3.365, 6.266], [4.464, 7.981, 1.102], [2.624, 11.639, 2.98], [11.684, 4.88, 6.568], [2.322, 1.97, 9.542], [9.638, 13.439, 1.183], [12.916, 3.352, 10.582], [14.052, 5.379, 12.027], [12.141, 3.536, 0.432], [9.014, 5.537, 9.856], [1.224, 4.711, 6.536], [6.344, 10.328, 3.012], [6.975, 1.888, 10.378], [2.788, 9.219, 12.072]]}}, "run_times": ["melt and quench on a learned NEP in LAMMPS, and an anneal on PET-MAD-S 1.6, 6 runs (100 atoms): 793 to 1,408 s each on 4 vCPUs (AMD EPYC).", "r²SCAN+rVV10 relaxation in VASP, 6 runs (100 atoms): 417 to 1,208 s each on 16 vCPUs (AMD EPYC, Intel Xeon).", "r²SCAN response to a field in VASP, 4 runs (100 atoms): 1,282 to 2,529 s each on 16 vCPUs (AMD EPYC, Intel Xeon).", "r²SCAN+rVV10 force constants in VASP, 4 runs (100 atoms): 491 to 1,435 s each on 16 vCPUs (AMD EPYC, Intel Xeon).", "r²SCAN+rVV10 elastic constants in VASP, 6 runs (100 atoms): 527 to 1,239 s each on 16 vCPUs (AMD EPYC, Intel Xeon).", "HSE06 levels in VASP, 4 runs (100 atoms): 141 to 199 s each on 16 vCPUs (AMD EPYC, Intel Xeon).", "r²SCAN optical spectrum in VASP, 4 runs (100 atoms): 465 to 696 s each on 16 vCPUs (AMD EPYC, Intel Xeon)."]}